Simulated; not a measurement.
{"formula": "VO2", "space_group": "Pnma", "property": "magnetic ordering temperature, exchange couplings and magnons", "method": {"name": "r²SCAN+U (U = 1 eV on V) fit to collinear orders' energies, with a classical Monte Carlo", "program": "The DFT code and UppASD 6.0.2", "known_error": "On oxides and fluorides with a U it was mostly too low, and came within a quarter of the measured ordering temperature for 7 of 9 in our first test but only 1 of 11 in a second, where it gave 0.1 to 2 times the measured one, and it was far too high for a ferromagnetic iodide."}, "notes": ["The couplings are from the energies of collinear orders, with the relaxed crystal held. 15 runs were made, in cells of up to 24 atoms. The k-meshes have 48 to 96 points.", "The Curie–Weiss temperature is much rougher than an ordering temperature, and can have the wrong sign where couplings compete.", "A coupling's neighbours are the number of such pairs that an atom of its first site has, on average.", "With the same couplings, quantum spins S would have mean-field and Curie–Weiss temperatures (S + 1)/S times as large as these classical ones.", "With a U the couplings and magnons may still be too strong. Classical spins order too low, which can hide that in the temperature.", "The remaining notes are on the crystal's structure and ground state.", "A crystal with this formula and space group has been made, but this one began from another, predicted structure, and needn't have the same arrangement of atoms.", "r²SCAN+U can choose the wrong magnetic order, or give one to a crystal that really has none.", "A U can give moments to a compound with one d electron that really has none, as it does the metal SrVO₃, and VO₂, whose ions really pair."], "caution": "The crystal's structure or ground state is in some doubt; see the notes after the results.", "structure": {"cell": {"a": 5.634, "b": 3.65, "c": 8.867}, "sites": [["V", "4c", -0.0284, 0.25, 0.1321], ["O", "4c", 0.203, 0.25, 0.2884], ["O", "4c", 0.4481, 0.25, 0.5818]], "relaxed_in": "r²SCAN+U (U = 1 eV on V)", "starting_structure": "a calculated one from the Alexandria database"}, "values": {"curie_temperature_K": 161, "mean_field_temperature_K": 251, "curie_weiss_temperature_K": 251, "model_keeps_the_order": true, "magnon_bandwidth_meV": 240, "spin_wave_stiffness_meV_Å2": 216, "exchange_stiffness_pJ_per_m": 1.9, "mean_spins_with_what_they_induce_μB": {"V": 1.0}, "chief_couplings": [{"pair": "V–V", "distance_Å": 2.99, "neighbours": 2, "J_meV": 12.8}, {"pair": "V–V", "distance_Å": 3.51, "neighbours": 2, "J_meV": 18.0}, {"pair": "V–V", "distance_Å": 3.65, "neighbours": 2, "J_meV": 0.8}, {"pair": "V–V", "distance_Å": 5.06, "neighbours": 4, "J_meV": -0.39}, {"pair": "V–V", "distance_Å": 5.63, "neighbours": 2, "J_meV": 0.28}, {"pair": "V–V", "distance_Å": 5.73, "neighbours": 4, "J_meV": 0.7}]}, "measured": ["Measured on VO2 (P42/mnm): Curie-Weiss temperature -629 K (fit above the metal-insulator transition).", "Measured on V2O4 (rutile, P42/mnm): Curie-Weiss temperature -720 K (magnetic susceptibility)."], "ground_state": {"method": "r²SCAN+U", "program": "dft", "energy_above_hull_meV_per_atom": 29, "magnetic_order": "ferromagnetic"}, "notes_on_the_results": {"notes": ["They are fitted to E = −Σ J e·e over pairs of unit vectors, so a positive J favours parallel spins. There are 7 couplings, out to 5.7 Å, which take in those of longer bonds. Of the couplings, 1 is too small to tell from none, and taken as none. The fit misses the energies by 0.19 meV per spin, where those energies span 60 meV per spin.", "All of one atom's couplings add up to: V +64.8 meV.", "In the model this order is stable against every small turn, so no spiral, canting or other order lies lower.", "The magnons are from linear spin-wave theory without anisotropy. Their stiffness is the geometric mean of three principal values that run from 94 to 340 meV Å².", "The remaining notes are on the crystal's structure and ground state.", "The crystal's relaxation moved far from the starting structure.", "The crystal lies 29 meV per atom above another structure of this formula, one from our own calculations in space group P2_1/c.", "Another structure of this formula, a measured one (COD 3000344) in space group P2_1/c, lies 20 meV per atom below the crystal.", "The gap depends on the magnetic order: on the k-points of the final runs in r²SCAN+U, an order with opposed spins at +13.6 meV per V has a gap about 0.5 eV wider than the given order's."]}, "run_times": {"this_property": ["r²SCAN+U single point, 7 runs (spin-polarised): from 13 s (12 atoms, 96 k-points) to 48 s (24 atoms, 48 k-points) on 4 vCPUs, summing to 4.0 min.", "r²SCAN+U single point, 8 runs (24 atoms, spin-polarised): from 8 s (48 k-points) to 12 s (60 k-points) on 16 vCPUs, summing to 78 s.", "UppASD, classical Heisenberg Monte Carlo temperature scan with the model's ground state and spin waves (4 spins and 32 couplings per cell, supercells of some thousands of spins): 19 s on 16 vCPUs (AMD EPYC).", "Together these used 42 vCPU-minutes."]}}